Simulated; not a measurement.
{"formula": "PbTe", "space_group": "Fm-3m", "property": "relaxed structure and ground state", "method": {"name": "r²SCAN0", "program": "dft", "in_general": "The crystal is relaxed with density functional theory in a plane-wave PAW code, using r²SCAN0, a hybrid of r²SCAN with a quarter of exact exchange, with spin. DFT starts from a learned potential's guess (PET-MAD or PET-OMat) where that lies near the starting structure, and from the starting structure too where the guess goes far. A few collinear magnetic orders are tried wherever a moment survives, and the relaxation keeps the starting symmetry unless such an order lowers it. All this is at 0 K, for perfectly ordered crystals, without zero-point energy, spin–orbit coupling, a Hubbard U or long-range dispersion forces. Here r²SCAN relaxes each crystal first and searches its magnetic orders. r²SCAN0 then relaxes it again on a coarser k-mesh, and its energy is corrected to the usual mesh by the change that r²SCAN shows between the two. In HSE06, where we tested it, that leaves an error of about 2 meV per atom in an insulator, and up to 20 in a metal. Where both functionals give a crystal no moments and a gap of over 0.15 eV, and r²SCAN shows that the coarser mesh displaces its structure, that is corrected in the same way.", "caveats": ["r²SCAN0 is meant for wide gaps. In our tests, those that it put under 5 eV were 0.8 eV too wide on average.", "Spin–orbit coupling, which is left out, may narrow this gap. In our tests on 186 insulators with lead, pooled over methods from PBE and r²SCAN to hybrids and G₀W₀, it took 0.3 eV off the gap in the median, and up to 1.4."]}, "values": {"volume_Å3_per_atom": 34.5, "density_g_per_cm3": 8.06, "formation_energy_eV_per_atom": -0.544, "band_gap_eV": 1.93, "least_direct_gap_eV": 1.93, "magnetic_order": "none"}, "structure": {"cell": {"a": 6.511}, "sites": [["Pb", "4a", 0, 0, 0], ["Te", "4b", 0.5, 0.5, 0.5]], "relaxed_in": "r²SCAN0", "starting_structure": "a measured one from the Crystallography Open Database", "before_relaxation": {"space_group": "Fm-3m", "cell": {"a": 6.454}, "sites": [["Pb", "4a", 0, 0, 0], ["Te", "4b", 0.5, 0.5, 0.5]]}}, "measured": ["Measured at 298 K: a = 6.454 Å (Noda et al., Acta Crystallographica C, 1987; COD 9011358). The relaxed volume is 2.7% larger."], "notes_on_the_results": {"notes": ["Relaxed PbTe: space group Fm-3m, 2 atoms in the primitive cell, 34.50 Å³ per atom, 8.06 g/cm³", "Neighbours: Pb has 6 Te at 3.26 Å [PbTe₆ octahedron]. Te has 6 Pb at 3.26 Å.", "Formation energy: −0.544 eV per atom, from fcc Pb (space group Fm-3m) and trigonal Te (space group P3_121).", "Magnetism: no moments.", "r²SCAN had relaxed the crystal to 34.90 Å³ per atom.", "Band gap (r²SCAN0): 1.93 eV, direct, at L. Spin–orbit coupling, which is left out, may narrow this gap. In our tests on 186 insulators with lead, pooled over methods from PBE and r²SCAN to hybrids and G₀W₀, it took 0.3 eV off the gap in the median, and up to 1.4. On this structure r²SCAN's gap is 1.07 eV, and direct. r²SCAN0 is meant for wide gaps. In our tests, those that it put under 5 eV were 0.8 eV too wide on average."]}, "run_times": {"this_calculation": ["r²SCAN single point, 4 runs (2 atoms): from 1 s to 4 s (both of those: 8×8×8 k-mesh) on 4 vCPUs (Intel Xeon), summing to 10 s.", "r²SCAN relaxation (2 atoms, 5×5×5 k-mesh, 4 steps): 5 s on 4 vCPUs (Intel Xeon).", "r²SCAN0 relaxation (2 atoms, 4×4×4 k-mesh, 4 steps): 12 s on 16 vCPUs (Intel Xeon).", "r²SCAN single point with band energies, 2 runs (2 atoms, 5×5×5 k-mesh): 1 s (bands at 13 k-points) and 6 s (bands at 47 k-points) on 4 vCPUs (Intel Xeon).", "r²SCAN0 single point with band energies (2 atoms, 6×6×6 k-mesh, bands at 1 k-point): 29 s on 16 vCPUs (Intel Xeon).", "Together these used 12 vCPU-minutes."]}}